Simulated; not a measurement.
{"step": "Mo((CH3)3CN)2(CH3NCH2)(N(CH3)2)* → Mo((CH3)3CN)2(N(CH3)2)* + CH3NCH2*", "face": "Mo(321)", "about": "Part of a network of reactions for the thermal atomic layer deposition of Mo on itself. The slab was cut from the crystal at rev-vdW-DF2's lattice (a = 3.149 Å), and is 8.2 Å thick, with its lowest 45% of atoms held. It has narrow (110) terraces, between close-packed steps. In rev-vdW-DF2's tests of this slab with Cl, CO and an adatom, a finer k-mesh than the energies' moved an energy of adsorption by up to 0.02 eV (0.9%), a wider cell (where the site was the same) by 0.010 eV (0.5%), and more held layers by 0.007 eV (0.4%), where the percentages are of those energies' mean size.", "method": "Plane-wave PAW DFT in our DFT code. rev-vdW-DF2 made the structures and vibrations, from starts that learned potentials proposed, and r²SCAN+rVV10, optB88-vdW and RPBE are single points on those structures. optB88-vdW is close kin to rev-vdW-DF2, so their agreement shows little, and RPBE has no dispersion, so it binds large fragments too weakly. A star marks what is adsorbed. Each fragment is alone in its cell on a clean face, where a film that grows is crowded and rough. Energies are electronic, with no zero-point energy unless they say so. The slab is Mo99, with its lowest 45 atoms held, in a cell of 1.67 nm² by 27.5 Å, with a dipole correction. Its k-mesh is 2×2 shifted for structures and 2×2 shifted for energies, which are extrapolated from a Gaussian smearing of 0.2 eV. Each energy had a search for lower electronic states. rev-vdW-DF2's also tested for a magnet, and the other methods have spin only where it found one. Wavenumbers are with the slab held still, so by the reduced mass the stretch of a bond to one of its atoms is too low, by up to about half where that atom is much the lighter. Reactants and products are each at their lowest found, and apart, from runs that aren't among those timed here. Atoms count as bonded within 1.22 times the sum of their covalent radii plus 0.1 Å, and hollows of different stacking aren't told apart.", "search": "The learned potential PET-MAD began 18 scans and 40 guesses with the bonds half made, and refined the lowest, which it also tried at 24 other places. Another learned potential climbed from 32 copies of the lowest tops. DFT tried 3 of the lowest paths, and a lower one may exist. Moves between sites and conformers are taken to be faster than the step. One calculator jumped between all these structures, which is the likely cause of any warning on its trajectory's energy.", "known_errors": ["Against 15 barriers of small molecules on Ru, Rh, Ir and NiAl, derived from measurements (three are those of functionals that match molecular beams, one of them RPBE), the mean absolute error was 0.41 eV (46% of the mean size) in rev-vdW-DF2, 0.50 (55%) in r²SCAN+rVV10, 0.35 (39%) in optB88-vdW and 0.16 (18%) in RPBE. On average rev-vdW-DF2 put the 7 from the gas 0.56 eV (77%) too low, the 5 splittings on the surface 0.29 eV (31%) too low and the 3 recombinations 0.28 eV (22%) too high. In rev-vdW-DF2, 29 differences between them of over 0.2 eV (0.87 on average) were 58% off, and 86% had the right sign. So rev-vdW-DF2 missed our pass mark (0.2 eV and 25%, with differences under 50% off and 85% right in sign). RPBE met it. Trends between faces are barely tested. No measured case had a halogen, a precursor or a large ligand, or was on Mo or a silicide.", "In all 26 whole reactions that were checked against tabulated enthalpies (of metal halides, carbonyls and RuO₄), all four methods put the way from the gaseous precursor to the film too far uphill, by a mean 1.6 to 1.9 eV a molecule (47% to 57% of the mean size). Their spread doesn't show this error, and how it's shared among the steps is unknown.", "A random 162 steps were searched again on PET-MAD alone, about three times as hard and from another seed. In rev-vdW-DF2 its top was over 0.1 eV lower (about 14% of a typical barrier) in 24, and that much higher in 11. Only 10 of the lower ones were converged saddles that lead to the products, and those were at most 0.5 eV lower.", "As a test of the program alone, VASP made r²SCAN+rVV10 single points on the same structures for 1099 steps of smaller fragments without spin. Its barriers differed from our DFT code's by a mean 0.004 eV (0.6% of their mean size), and by at most 0.03."], "outcome": "The top is a saddle that was converged on DFT's forces, with a negative curvature along its mode. DFT relaxations from its two sides gave the structures before and after it. Those could stop at 0.05 eV/Å, so either may be a shelf and no true minimum.", "top_above_the_reactants_eV": {"rev-vdW-DF2": 0.55, "r²SCAN+rVV10": 0.54, "optB88-vdW": 0.49, "RPBE": 0.36, "range": "0.19 eV, 39% of their mean size (0.06 eV without RPBE)"}, "reaction_energy_eV": {"rev-vdW-DF2": -1.39, "r²SCAN+rVV10": -1.46, "optB88-vdW": -1.39, "RPBE": -1.8, "range": "0.41 eV, 27% of their mean size (0.07 eV without RPBE)", "signs": "agree"}, "rates": {"about": "By transition-state theory, at kT/h over the highest in free energy of the top and the two sides, with no tunnelling, diffusion or count of equivalent paths. Where two fragments meet, a constant is per site, and is to be multiplied by both coverages. The adsorbate's atoms vibrate harmonically on a rigid slab, with imaginary modes and those under 50 cm⁻¹ raised to that, which understates the entropy of what is loosely bound.", "°C": [200, 300, 400], "forward": {"rev-vdW-DF2_zero_point_change_to_the_top_eV": -0.01, "rev-vdW-DF2_prefactor_over_the_top_at_300_°C_per_s": "5.1e+12", "log10_rate_constant_per_s": {"rev-vdW-DF2": [6.9, 8.0, 8.7], "r²SCAN+rVV10": [7.1, 8.1, 8.8], "optB88-vdW": [7.6, 8.6, 9.2], "RPBE": [9.0, 9.6, 10.1], "range": [2.1, 1.6, 1.4], "range_without_RPBE": [0.7, 0.6, 0.5]}}, "backward": {"rev-vdW-DF2_zero_point_change_to_the_top_eV": 0.03, "rev-vdW-DF2_prefactor_over_the_top_at_300_°C_per_s": "4.3e+11", "log10_rate_constant_per_s": {"rev-vdW-DF2": [-9.3, -5.6, -3.1], "r²SCAN+rVV10": [-9.9, -6.2, -3.6], "optB88-vdW": [-8.7, -5.1, -2.7], "RPBE": [-11.6, -7.6, -4.7], "range": [2.9, 2.5, 2.0], "range_without_RPBE": [1.2, 1.1, 0.9]}}}, "in_rev-vdW-DF2": {"apart": {"Mo((CH3)3CN)2(CH3NCH2)(N(CH3)2)*": "Mo to 5 Mo; C to 3 Mo; H to 1 Mo (×3); N to 1 Mo (×4)", "Mo((CH3)3CN)2(N(CH3)2)*": "Mo to 6 Mo; N to 1 Mo (×2); N to 2 Mo", "CH3NCH2*": "C to 3 Mo; H to 1 Mo; N to 2 Mo"}, "along_the_path": {"before": {"eV_against_the_top_on_the_structures_mesh": -0.27, "parting_Mo1–N5_Å": 2.19, "bonded": "Mo to 5 Mo; C to 2 Mo; N to 1 Mo (×4)"}, "top": {"eV_against_the_top_on_the_structures_mesh": 0.0, "parting_Mo1–N5_Å": 2.81, "bonded": "Mo to 5 Mo; C to 2 Mo; N to 1 Mo (×4)"}, "after": {"eV_against_the_top_on_the_structures_mesh": -0.14, "parting_Mo1–N5_Å": 3.53, "bonded": "Mo to 5 Mo; C to 2 Mo; N to 1 Mo (×4)"}}, "at_the_top": {"bonds_to_the_slab_Å": {"Mo1–Mo(s)": [2.68, 2.89, 2.89, 2.91, 3.16], "C2–Mo(s)": [2.2, 2.32], "N5–Mo(s)": [2.02], "N23–Mo(s)": [1.95], "N37–Mo(s)": [2.03], "N42–Mo(s)": [2.21]}, "own_bonds_Å": {"C2–N5": 1.44, "N5–C6": 1.45, "C10–C14": 1.55, "C14–C15": 1.55, "C14–C19": 1.54, "Mo1–N23": 2.12, "C14–N23": 1.49, "C24–C28": 1.54, "C28–C29": 1.54, "C28–C33": 1.54, "Mo1–N37": 1.97, "C28–N37": 1.49, "Mo1–N42": 2.19, "C38–N42": 1.46, "N42–C43": 1.47}, "bader_charge_e": -1.96, "bader_charges_e": {"Mo1": 1.14, "C2": -0.09, "N5": -1.09, "C6": 0.35, "C10": 0.01, "C14": 0.35, "C15": -0.04, "C19": 0.02, "N23": -1.15, "C24": 0.01, "C28": 0.35, "C29": 0.02, "C33": 0.02, "N37": -1.13, "C38": 0.25, "N42": -1.08, "C43": 0.3}, "work_function_eV": {"clean": 4.46, "with_it": 3.37}, "d_band_centre_of_the_bonded_atoms_when_clean_eV": -0.18, "largest_move_of_a_slab_atom_Å": 0.33, "wavenumbers_cm-1": "102i 67 70 75 93 102 110 127 132 136 144 155 160 171 178 187 200 210 224 228 234 241 256 264 267 279 285 289 310 332 336 341 365 370 374 388 394 399 433 444 473 480 484 488 502 512 558 563 581 756 771 862 874 876 888 895 900 916 919 924 933 975 980 994 999 1001 1012 1033 1065 1077 1092 1113 1131 1134 1138 1157 1161 1170 1174 1176 1183 1280 1298 1318 1331 1340 1352 1355 1357 1366 1384 1385 1387 1399 1407 1409 1416 1418 1426 1428 1431 1437 1440 1447 1448 1453 1458 1470 1481 2528 2664 2722 2747 2771 2865 2868 2872 2880 2896 2917 2926 2926 2933 2947 2947 2957 2973 2980 2983 2987 3014 3017 3040 3048 3050 3060 3068 3134", "structure_Å": "Mo1 0.00 0.00 1.23; C2 3.90 -0.34 1.85; H3 4.65 -0.88 2.47; H4 4.05 0.76 1.94; N5 2.55 -0.78 2.11; C6 2.37 -1.21 3.48; H7 2.61 -0.40 4.18; H8 1.34 -1.53 3.64; H9 3.04 -2.06 3.71; C10 0.21 -3.84 3.48; H11 -0.23 -4.49 4.25; H12 0.48 -4.46 2.61; H13 1.13 -3.41 3.89; C14 -0.83 -2.77 3.06; C15 -2.08 -3.60 2.68; H16 -1.76 -4.53 2.13; H17 -2.60 -3.99 3.57; H18 -2.83 -3.04 2.10; C19 -1.15 -1.88 4.27; H20 -1.87 -1.09 4.02; H21 -1.58 -2.49 5.08; H22 -0.25 -1.40 4.67; N23 -0.35 -1.98 1.89; C24 0.46 4.00 2.83; H25 1.07 4.65 2.16; H26 0.59 4.42 3.85; H27 -0.60 4.08 2.56; C28 0.99 2.56 2.79; C29 0.46 1.81 4.03; H30 0.65 0.73 3.94; H31 0.99 2.17 4.93; H32 -0.61 1.97 4.19; C33 2.52 2.64 2.89; H34 2.82 3.35 3.68; H35 2.94 1.65 3.14; H36 2.96 2.98 1.94; N37 0.60 1.85 1.54; C38 -3.13 -0.56 1.69; H39 -4.16 -0.15 1.45; H40 -3.24 -0.89 2.74; H41 -2.91 -1.44 1.07; N42 -2.12 0.47 1.50; C43 -2.48 1.55 2.42; H44 -1.80 2.40 2.33; H45 -2.49 1.20 3.48; H46 -3.53 1.90 2.22; Mo(s) 0.09 -0.59 -1.39; Mo(s) -1.95 1.04 -0.63; Mo(s) 0.47 2.36 -0.42; Mo(s) 0.25 -2.68 0.17; Mo(s) 2.65 -1.34 0.17; Mo(s) 5.06 -0.03 0.01"}}, "notes": ["Whatever has over nine atoms other than H is in a wider cell than the rest. Each energy is taken against its own cell's clean slab."], "run_times": ["a search for a fragment's poses with the learned potential PET-MAD (145 atoms): 2,052 s on 16 vCPUs (AMD EPYC).", "a search for a step's saddles with the learned potential PET-MAD (145 atoms): 2,611 s on 16 vCPUs (AMD EPYC).", "rev-vdW-DF2 search for a saddle and its ends in our DFT code, with the learned potential PET-MAD choosing the steps, 2 runs (145 atoms): 2,040 to 2,626 s each on 16 vCPUs (Intel Xeon).", "rev-vdW-DF2 relaxation of a slab in our DFT code (99 atoms): 82 s on 16 vCPUs (AMD EPYC).", "rev-vdW-DF2 single point on a slab in our DFT code, with a search for lower electronic states, 3 runs (99 to 145 atoms): 55 to 1,755 s each on 16 vCPUs (AMD EPYC, Intel Xeon).", "r²SCAN+rVV10 single point on a slab in our DFT code, with a search for lower electronic states, 2 runs (99 to 145 atoms): 239 to 606 s each on 16 vCPUs (AMD EPYC, Intel Xeon).", "optB88-vdW single point on a slab in our DFT code, with a search for lower electronic states, 2 runs (99 to 145 atoms): 105 to 317 s each on 16 vCPUs (AMD EPYC, Intel Xeon).", "RPBE single point on a slab in our DFT code, with a search for lower electronic states, 2 runs (99 to 145 atoms): 40 to 70 s each on 16 vCPUs (AMD EPYC).", "searches for saddles and their ends with a learned potential, and not DFT (145 atoms): 35 s on one shared H100.", "rev-vdW-DF2 force constants of an adsorbate by finite differences in our DFT code, 8 runs (145 atoms): 1,471 to 4,731 s each on 16 vCPUs (AMD EPYC, Intel Xeon)."]}